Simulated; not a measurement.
{"formula": "Nd2O2Se", "space_group": "P-3m1", "property": "infrared spectrum", "method": {"name": "r²SCAN, from the harmonic vibrations at Γ and the Born charges", "program": "our DFT code", "known_error": "In our tests of r²SCAN on 200 measured infrared and Raman lines of 41 crystals, half of the frequencies were within 1.6% and nine in ten within 7%, soft ones worst, but no intensity was compared with a measurement; none of those tests used our PAW files with 4f in the core."}, "notes": ["By symmetry, the optical modes are 2A1g + 2Eg, seen in Raman spectra alone; and 2A2u + 2Eu, seen in infrared spectra alone.", "Only a few kinds of bond are examined in naming a mode's motion, so it may also stretch others.", "The lines are at their harmonic, transverse frequencies. Stability away from Γ wasn't calculated. Intensities are areas, averaged over directions and for a mole of the formula as it's written. A relative one has the largest as 100, and is null where symmetry forbids the line. Brackets give the direction of the field that is absorbed. Only the main shares of the kinetic energy are given.", "The remaining notes are on the crystal's structure and ground state.", "Nd is calculated as trivalent, with its 4f electrons held in the core, so their moment and levels are left out. Its PAW file is pslibrary's, regenerated with an added f projector that was set by agreement with VASP.", "The gap in r²SCAN is usually too narrow, but the 4f levels that are left out, above all Pr's and Tb's, can really lie inside a wide gap, and make the real one narrower still."], "caution": "The crystal's structure or ground state is in some doubt; see the notes after the results.", "values": {"infrared_active_lines": 4, "strongest_line_cm-1": 331, "its_intensity_km_per_mol": 2123, "total_intensity_km_per_mol": 3733, "highest_polar_longitudinal_frequency_cm-1": 534, "lines": [{"frequency_cm-1": 106, "symmetry": "Eg", "relative_intensity": null, "raman_active": true, "kinetic_energy": "Nd 98%"}, {"frequency_cm-1": 133, "symmetry": "Eu (⊥ c)", "relative_intensity": 11, "raman_active": false, "kinetic_energy": "Se 80%, Nd 20%"}, {"frequency_cm-1": 170, "symmetry": "A2u (∥ c)", "relative_intensity": 14, "raman_active": false, "kinetic_energy": "Se 76%, Nd 23%"}, {"frequency_cm-1": 200, "symmetry": "A1g", "relative_intensity": null, "raman_active": true, "kinetic_energy": "Nd 99%"}, {"frequency_cm-1": 331, "symmetry": "Eu (⊥ c)", "relative_intensity": 100, "raman_active": false, "kinetic_energy": "O 91%", "motion": "stretches Nd–O"}, {"frequency_cm-1": 391, "symmetry": "Eg", "relative_intensity": null, "raman_active": true, "kinetic_energy": "O 98%", "motion": "stretches Nd–O"}, {"frequency_cm-1": 406, "symmetry": "A2u (∥ c)", "relative_intensity": 51, "raman_active": false, "kinetic_energy": "O 91%", "motion": "stretches Nd–O"}, {"frequency_cm-1": 425, "symmetry": "A1g", "relative_intensity": null, "raman_active": true, "kinetic_energy": "O 99%", "motion": "stretches Nd–O"}]}, "structure": {"cell": {"a": 4.005, "c": 7.042}, "sites": [["Nd", "2d", "1/3", "2/3", 0.2885], ["O", "2d", "1/3", "2/3", 0.6255], ["Se", "1a", 0, 0, 0]], "relaxed_in": "r²SCAN", "starting_structure": "a measured one from the Crystallography Open Database"}, "ground_state": {"method": "r²SCAN", "program": "our DFT code", "energy_above_hull_meV_per_atom": 0, "magnetic_order_without_4f_moments": "none"}, "notes_on_the_results": {"notes": ["The Born charges, as means over directions and each element's atoms, are 3.94 for Nd, −2.82 for O and −2.24 for Se.", "The remaining notes are on the crystal's structure and ground state.", "Learned potentials relaxed some other structures of this formula and put them higher, and DFT didn't calculate them, so one may still be lower."]}, "run_times": {"this_property": ["Our DFT code, r²SCAN DFPT Γ-point phonons, permittivity and Born charges with their ground state (5 atoms, 144 k-points, 144-point k-mesh for the field's response in a reduced basis, 600-point k-mesh for the sum of the electric susceptibility): 76 s on 4 vCPUs (AMD EPYC)."]}}